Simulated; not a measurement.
{"formula": "Ba2ThPoO6", "space_group": "R-3", "property": "effective masses", "method": {"name": "r²SCAN without spin–orbit coupling or phonons, as the bare bands' conductivity masses, averaged over each edge's carriers at 300 K", "program": "The DFT code and BoltzTraP2 26.3.1", "known_error": "We have no test on the bands of thorium, whose masses depend strongly on the functional."}, "notes": ["A carrier's mass is the harmonic mean over directions.", "The distance to the next band is the least at one k-point, among the states within 0.1 eV of the edge.", "In reality an actinide's 5f bands are much changed by spin–orbit coupling and by correlation, which are left out, so the figures for any edge that is made of them are only a rough guide.", "Coordinates of k are in the reciprocal axes of the conventional cell.", "The remaining notes are on the crystal's structure and ground state.", "Rough estimates, from structures that learned potentials relaxed, put some other structures of this formula higher, and DFT didn't calculate them.", "Nearly all the compounds of Po from which the hull is built are copies of like elements' compounds, so a missing competing phase is likelier than usual.", "Without spin–orbit coupling, the gap in r²SCAN of a compound of Pb, Bi or Po can be far wider than the real one, as it is in PbTe and Bi₂Te₃.", "With spin–orbit coupling a gap in r²SCAN is usually too narrow, so it needn't be nearer the real one than the gap without."], "structure": {"cell": {"a": 6.332, "c": 15.267}, "sites": [["Ba", "6c", 0, 0, 0.2522], ["Th", "3a", 0, 0, 0], ["Po", "3b", 0, 0, 0.5], ["O", "18f", 0.0055, 0.4267, 0.2501]], "relaxed_in": "r²SCAN", "starting_structure": "a guess, made by putting other elements into another crystal's structure, with its cell estimated from like compounds, by learned potentials and a fit to DFT's volumes"}, "values": {"electron_mass_mₑ": 1.0, "electron_masses_by_direction_mₑ": {"in the ab plane": 1.3, "along c": 0.76}, "electron_density_of_states_mass_mₑ": 2.5, "effective_density_of_conduction_states_at_300_K_per_cm3": 9.8e+19, "conduction_bottom_at": "zone-boundary point k = (0.5, 0, 0.5)", "distance_to_the_next_conduction_band_eV": 0.26, "hole_mass_mₑ": 0.65, "hole_masses_by_direction_mₑ": {"in the ab plane": 0.66, "along c": 0.63}, "hole_density_of_states_mass_mₑ": 1.3, "effective_density_of_valence_states_at_300_K_per_cm3": 3.7e+19, "valence_top_at": "zone-boundary point k = (0.5, 0, 0.5)", "distance_to_the_next_valence_band_eV": 1.53}, "ground_state": {"method": "r²SCAN", "program": "dft", "energy_above_hull_meV_per_atom": 14, "magnetic_order": "none"}, "run_times": {"this_property": ["r²SCAN single point with band energies (10 atoms, 4×4×4 k-mesh, bands at 60 k-points): 12 s on 4 vCPUs (AMD EPYC).", "r²SCAN single point with band energies, 4 runs (10 atoms, 4×4×4 k-mesh): from 6 s (bands at 283 k-points) to 24 s (bands at 320 k-points) on 16 vCPUs, summing to 55 s.", "BoltzTraP2, band interpolation and Boltzmann transport (10 atoms, 3 bands, 568 irreducible k-points): 5 s on 4 vCPUs (AMD EPYC).", "Together these used 16 vCPU-minutes."]}}